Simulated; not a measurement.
{"formula": "C4H9Cl3Sn", "space_group": "P2_1/m", "property": "spin–orbit splittings at the band edges", "method": {"name": "r²SCAN with spin–orbit coupling", "program": "dft", "known_error": "In our tests on 11 semiconductors with no atom heavier than tellurium, r²SCAN's split-off energies were typically 5% under the measured ones (in Carrier and Wei, arXiv:cond-mat/0403409), while its gaps are usually too narrow, and its spin splittings have had only one test against measurement (Sakano et al., arXiv:1205.3005)."}, "notes": ["The bands, and so the gap, were made self-consistent with spin–orbit coupling, with no atom moved.", "The crystal has an inversion, which with time reversal keeps every level twofold, so no band's spins are split.", "Coordinates of k are in the reciprocal axes of the conventional cell.", "The remaining notes are on the crystal's structure and ground state.", "In a crystal of molecules, the gap in r²SCAN+rVV10 was typically 35 to 45% narrower than by G₀W₀ in our tests."], "structure": {"cell": {"a": 6.172, "b": 9.932, "c": 7.676, "beta": 112.59}, "sites": [["Sn", "2e", 0.0711, 0.25, 0.0025], ["C", "2e", 0.0451, 0.25, 0.7062], ["C", "2e", 0.7859, 0.25, 0.5802], ["C", "4f", 0.171, 0.1235, 0.6845], ["H", "2e", 0.772, 0.25, 0.4335], ["H", "4f", 0.0873, 0.0314, 0.7048], ["H", "4f", 0.1659, 0.1229, 0.54], ["H", "4f", 0.305, 0.6605, 0.4006], ["H", "4f", 0.3548, 0.1221, 0.7806], ["Cl", "2e", 0.7325, 0.25, 0.0727], ["Cl", "4f", 0.2821, 0.0679, 0.1893]], "relaxed_in": "r²SCAN+rVV10", "starting_structure": "a measured one from the Crystallography Open Database"}, "values": {"r²SCAN_gap_without_the_coupling_eV": 3.75, "r²SCAN_gap_with_the_coupling_eV": 3.76, "valence_top_at": "near k = (0.21, 0.04, −0.5)", "conduction_bottom_at": "near k = (0.08, 0, −0.42)", "valence_spin_splitting_meV": 0, "valence_spin_splitting_coefficient_α_eV_Å": 0, "conduction_spin_splitting_meV": 0, "conduction_spin_splitting_coefficient_α_eV_Å": 0}, "ground_state": {"method": "r²SCAN+rVV10", "program": "dft", "energy_above_hull_meV_per_atom": 38, "magnetic_order": "none"}, "notes_on_the_results": {"notes": ["Without the coupling, neither edge is a threefold level that lies clear of the other bands, so no split-off energy is given.", "The remaining notes are on the crystal's structure and ground state.", "Its volume ends 5% smaller than in the measured structure from which it began. The calculation leaves out thermal and zero-point expansion."]}, "run_times": {"this_property": ["r²SCAN single point (34 atoms, 24 k-points): 12 s on 4 vCPUs (Intel Xeon).", "r²SCAN single point (34 atoms, 108 k-points): 13 s on 16 vCPUs (Intel Xeon).", "r²SCAN single point with band energies, 3 runs (34 atoms, 24 k-points): from 5 s (bands at 37 k-points) to 21 s (bands at 40 k-points) on 16 vCPUs, summing to 38 s.", "r²SCAN+SOC single point with band energies (34 atoms, 24 k-points, with a search for the band edges over many further k-points): 10 s on 16 vCPUs (AMD EPYC).", "Together these used 17 vCPU-minutes."]}}